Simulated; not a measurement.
{"formula": "Tl2SnS3", "space_group": "C2/m", "property": "relaxed structure and ground state", "method": {"name": "B3LYP", "program": "dft", "in_general": "The crystal is relaxed with density functional theory in a plane-wave PAW code, using B3LYP, a hybrid functional that was fitted to molecules, with a fifth of exact exchange, with spin. DFT starts from a learned potential's guess (PET-MAD or PET-OMat) where that lies near the starting structure, and from the starting structure too where the guess goes far. A few collinear magnetic orders are tried wherever a moment survives, and the relaxation keeps the starting symmetry unless such an order lowers it. All this is at 0 K, for perfectly ordered crystals, without zero-point energy, spin–orbit coupling, a Hubbard U or long-range dispersion forces. Here r²SCAN relaxes each crystal first and searches its magnetic orders. B3LYP then relaxes it again on a coarser k-mesh, and its energy is corrected to the usual mesh by the change that r²SCAN shows between the two. In HSE06, where we tested it, that leaves an error of about 2 meV per atom in an insulator, and up to 20 in a metal. Where both functionals give a crystal no moments and a gap of over 0.15 eV, and r²SCAN shows that the coarser mesh displaces its structure, that is corrected in the same way.", "caveats": ["Spin–orbit coupling, which is left out, may narrow this gap. In our tests on 202 insulators with thallium, pooled over methods from PBE and r²SCAN to hybrids and G₀W₀, it took 0.15 eV off the gap in the median, and up to 1.0."]}, "values": {"volume_Å3_per_atom": 32.44, "density_g_per_cm3": 5.32, "formation_energy_eV_per_atom": -0.49, "band_gap_eV": 2.15, "least_direct_gap_eV": 2.15, "magnetic_order": "none"}, "structure": {"cell": {"a": 25.281, "b": 3.963, "c": 7.77, "beta": 90.09}, "sites": [["Tl", "4i", 0.0222, 0, 0.2502], ["Tl", "4i", 0.1543, 0, 0.7508], ["Sn", "4i", 0.3487, 0, 0.7497], ["S", "4i", 0.2111, 0, 0.2501], ["S", "4i", 0.4071, 0, 0.5078], ["S", "4i", 0.4073, 0, 0.9917]], "relaxed_in": "B3LYP", "starting_structure": "a measured one from the Crystallography Open Database", "before_relaxation": {"space_group": "C2/m", "cell": {"a": 23.052, "b": 3.837, "c": 7.386, "beta": 94.04}, "sites": [["Tl", "4i", 0.0059, 0, 0.2525], ["Tl", "4i", 0.1636, 0, 0.7875], ["Sn", "4i", 0.3509, 0, 0.7188], ["S", "4i", 0.2141, 0, 0.288], ["S", "4i", 0.4106, 0, 0.472], ["S", "4i", 0.413, 0, 0.9884]]}}, "measured": ["The calculation began from the structure of COD 1540278 (Monatshefte für Chemie 115, 1133, 1984)."], "notes_on_the_results": {"notes": ["Relaxed Tl₂SnS₃: space group C2/m, which is within 0.1 Å of space group Cmcm, 12 atoms in the primitive cell, 32.44 Å³ per atom, 5.32 g/cm³", "Neighbours: Tl1 has 4 S at 3.26 Å [TlS₄, all to one side, with angles of 70, 75 and 114°]. Tl2 has 4 S at 3.22 Å [TlS₄, all to one side, with angles of 76, 77 and 122°]. Sn has 4 S (2 at 2.39 and 2 at 2.49 Å) [SnS₄ tetrahedron, angles 104 to 112°]. S1 has 2 Sn at 2.49 Å (105° apart). S2 has 1 Sn at 2.39 Å and 4 Tl (2 at 3.22 and 2 at 3.26 Å). S3 has 1 Sn at 2.39 Å and 4 Tl (2 at 3.22 and 2 at 3.26 Å). The shortest Tl–Sn distance is 3.82 Å, Tl–Tl 3.96 Å and Sn–Sn 3.96 Å.", "The strongest bonds, judged by their lengths, form layers, and the shortest contact between those is Tl–S at 3.94 Å.", "Formation energy: −0.490 eV per atom, from hcp Tl (space group P6_3/mmc), grey Sn (space group Fd-3m) and orthorhombic S₈ (space group Fddd).", "Magnetism: no moments.", "r²SCAN had relaxed the crystal to 28.29 Å³ per atom.", "Band gap (B3LYP): 2.15 eV, direct, at Γ. Spin–orbit coupling, which is left out, may narrow this gap. In our tests on 202 insulators with thallium, pooled over methods from PBE and r²SCAN to hybrids and G₀W₀, it took 0.15 eV off the gap in the median, and up to 1.0. On this structure r²SCAN's gap is 1.38 eV, and direct."]}, "run_times": {"this_calculation": ["r²SCAN single point, 2 runs (12 atoms): 7 s (25 k-points) and 9 s (36 k-points, spin-polarised) on 4 vCPUs (AMD EPYC).", "r²SCAN single point (12 atoms, 160 k-points): 10 s on 16 vCPUs (Intel Xeon).", "r²SCAN relaxation, 3 runs (12 atoms): from 4 s (36 k-points, 2 steps) to 21 s (36 k-points, 11 steps) on 16 vCPUs, summing to 32 s.", "B3LYP relaxation, 2 runs (12 atoms, 25 k-points): 34 s (2 steps) and 2.2 min (13 steps) on 16 vCPUs.", "r²SCAN single point with band energies (12 atoms, 36 k-points, bands at 59 k-points): 12 s on 16 vCPUs (Intel Xeon).", "r²SCAN single point with band energies (12 atoms, 36 k-points, bands at 5 k-points): 5 s on 4 vCPUs (AMD EPYC).", "B3LYP single point with band energies (12 atoms, 49 k-points, bands at 3 k-points): 1.7 min on 16 vCPUs (Intel Xeon).", "Together these used 87 vCPU-minutes."]}}